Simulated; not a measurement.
{"kind": "the pinning of a ferroelectric domain wall by a point defect", "material": "ZrO₂", "phase": "the polar orthorhombic phase (Pca2₁), with its long axis a, its polar and spacer layers of oxygen stacked along b, and its polar axis c. Its non-polar parent is taken as the cubic fluorite", "condition": "on its own relaxed lattice", "wall": "180° wall on (100), with the tetragonal pattern kept and the polar layers in register", "domains": "B is A under the operation (−a,b,−c) about a cation's site of the cubic fluorite. The tetragonal pattern is the oxygen columns' alternating shift along a.", "route": "As the wall moves, each oxygen stays within its own tetrahedron of cations.", "defect": "N in place of O, with a charge of −1", "site": "at (0.25, 0.75, 0.25) of the non-polar parent's cell. The oxygen's site has 3 cation neighbours in A and 3 in B", "method": "Plane-wave PAW DFT at 0 K, with no applied field and no zero-point energy, in our DFT code, whose builds are named with the runs below. The main method is r²SCAN+rVV10, on whose forces the structures were relaxed. The periodic cell has 192 sites and two walls, and is 42 Å long. Its vectors are held at the clean cell's, midway through a step. The defect repeats every 7.2 Å along the wall, one to 51 Å², and every energy is for that area. A uniform background balances its charge, with no correction. Its images make a charged sheet, whose field can attract a wall that is more polarisable than a domain. One wall was put at 6 places, 2.6 Å apart. At each, the defect began on its own site, wherever the switching had carried that, and its diffusion wasn't searched. Deep in a domain the defect lies 10.6 Å or more from either wall. Each time DFT relaxed it, the learned potential PET-MAD then relaxed 11 shaken copies, and DFT tried the lowest other forms that it found, and those from the wall's other places, if any. PET-MAD also relaxed up to 12 starts each time with one nearby oxygen moved by about 1 Å. DFT tried up to three low forms from those, and any like forms from the other places, short of a hop, which lowered none of the structures. Switching carries the defect along, and a wall that leaves it behind wasn't calculated. A wall's stated distance leaves out any slide or lean of under a fifth of a step. At its lowest place, the host's moves and any empty site count from a clean cell whose wall lies only about there, which can shift them by 0.1 Å or more. A climbing elastic band joins each place to the next. It began on the clean wall's path, and on another too where PET-MAD found a lower one from other orders of the moving rows. The values in r²SCAN, PBEsol, LDA and HSE06 are single points on the main method's structures, stretched to each one's own lattice, which tend to agree better than separate relaxations would. Our DFT code's energies are on a shifted 2×2×1 k-mesh, at a cutoff of 540 eV (510 in HSE06). Its search for lower electronic states was on for each of those points, which were closed shells, without spin.", "numerical_checks": "For 55 cases in AlN, GaN and ZnO, a cell of 1.5 or 2 times the area, with longer columns, changed 54 bindings by 0.012 eV on average (7% of their mean size, and 0.15 eV at most, though some under 0.04 eV rose by half or more), and one by 0.22 eV, or 46% (GaN's N vacancy with a charge of +3, which took another form in the wider cell). But the barrier through the defect, less the clean wall's, fell in 46 of the 47 that have one, on average by about 100% of its mean size, and in nine enough to change its sign. For three defects in PbTiO₃, at 2.25 times the area, those two changes were 27% and 87%. For six at HfO₂'s Pbca wall, at twice the area, they were 7% and 104%, and for a charged vacancy the second changed sign. At another of HfO₂'s (010) walls three bindings fell by 8 to 38%, most for a charged vacancy that had held the wall partway through a step. So barriers, and such bindings, hold only for the cell that is named. Other walls of fluorites, and the niobates, hadn't been compared so. In 16 cases VASP's bindings on the same structures differed by 4% on average. Three times as many shaken copies changed none of 15 defects in AlN, HfO₂ and PbTiO₃ by over 1 meV, but shakes can miss a lower form altogether. Only fluorites can have had such starts, and the method says if they did. ", "series": ["The 180° wall on (100), with the tetragonal pattern kept and the polar layers in register, moving so that each oxygen stays within its own tetrahedron of cations, in ZrO₂, on its own relaxed lattice, with a defect at (0.25, 0.75, 0.25) of the non-polar parent's cell, in a supercell of 192 sites, changing the defect", "The 180° wall on (100), with the tetragonal pattern kept and the polar layers in register, moving so that each oxygen stays within its own tetrahedron of cations, with N in place of O, with a charge of −1, at (0.25, 0.75, 0.25) of the non-polar parent's cell, in a supercell of 192 sites, changing the crystal"], "lab_check": "No measured wall energy, barrier or binding energy was found for HfO₂ or ZrO₂, so these values are unchecked. Of the first twelve 180° walls calculated in Hf₀.₅Zr₀.₅O₂, the main method's lowest is the one that is locally Pbca, which is the one that has been imaged (PMC8814215). That is a weak test, since earlier calculations agree. A preprint's line scans find more La at two of HfO₂'s walls than in the domains (arXiv:2603.15041), and our mark, set beforehand, was that La paired with a vacancy binds by over 0.05 eV at more than half of the walls. It does so at four of the six that were calculated, one of them by only 0.07 eV, and the other two give no binding, since the vacancy hops. That too is weak, as it tests only a sign, and our rule for telling a hop was settled after those runs.", "doubts": ["A free wall's step shifts one domain by 0.6 Å against the other. The fixed cell hinders that, which favours places midway through a step.", "Some of these results are doubtful; see the notes after them."], "frame": "The wall lies in the xy plane, with the domain A above it and B below, and a step moves it upwards, so that B grows. From the non-polar parent, A's cations are shifted against its anions towards +x, and B's towards −x, and at a 90° wall both towards +z as well. A row is a line of atoms along x.", "meanings": "The binding energy is how far the lowest of the wall's places lies below the defect deep in the domain that it prefers. It's about zero or negative for a defect that repels the wall. It's counted from the named site, and another may be far lower even in a domain. The highest climb is the largest rise from any place to a later one as the wall passes, where steps beyond those calculated are taken to have the clean barrier.", "binding_energy_eV": {"r²SCAN+rVV10": 0.104, "r²SCAN": 0.093, "PBEsol": 0.099, "LDA": 0.12, "HSE06": 0.102}, "energy_deep_in_B_less_that_deep_in_A_eV": {"r²SCAN+rVV10": 0.004, "r²SCAN": 0.002, "PBEsol": 0.003, "LDA": 0.005, "HSE06": 0.001}, "clean_wall's_barrier_eV": {"r²SCAN+rVV10": 0.171, "r²SCAN": 0.182, "PBEsol": 0.198, "LDA": 0.186, "HSE06": 0.21}, "barrier_of_the_step_through_the_defect_upwards_and_downwards_eV": {"r²SCAN+rVV10": [0.201, 0.066], "r²SCAN": [0.195, 0.08], "PBEsol": [0.212, 0.088], "LDA": [0.218, 0.066], "HSE06": [0.206, 0.091]}, "highest_climb_to_pass_the_defect_upwards_and_downwards_eV": {"r²SCAN+rVV10": [0.285, 0.275], "r²SCAN": [0.277, 0.275], "PBEsol": [0.306, 0.297], "LDA": [0.326, 0.306], "HSE06": [0.313, 0.312]}, "agreement": "The methods agree on the sign of the defect's binding energy to the wall, and span 22% of the largest value. The methods agree on the sign of the barrier of the step through the defect, as the mean of its two directions, less the clean wall's, and span 39% of the largest value. The methods agree on the sign of the highest climb to pass the defect, in the harder direction, less the clean wall's barrier, and span 32% of the largest value.", "as_the_wall_passes": {"states": ["defect deep in A", "wall 5.3 Å below the defect", "top of band 1", "wall 2.6 Å below the defect", "top of band 2", "wall 0.0 Å below the defect", "top of band 3", "wall 2.6 Å above the defect", "top of band 4", "wall 5.2 Å above the defect", "top of band 5", "wall 7.9 Å above the defect", "defect deep in B"], "energies_eV": {"r²SCAN+rVV10": [0.0, -0.018, 0.118, -0.043, 0.04, -0.104, 0.097, 0.03, 0.181, 0.002, 0.175, 0.007, 0.004], "r²SCAN": [0.0, -0.018, 0.128, -0.04, 0.051, -0.093, 0.102, 0.022, 0.184, -0.005, 0.183, 0.005, 0.002], "PBEsol": [0.0, -0.016, 0.147, -0.036, 0.068, -0.099, 0.114, 0.026, 0.207, 0.001, 0.203, 0.007, 0.003], "LDA": [0.0, -0.018, 0.132, -0.043, 0.049, -0.12, 0.098, 0.032, 0.206, 0.01, 0.195, 0.01, 0.005], "HSE06": [0.0, -0.02, 0.147, -0.043, 0.054, -0.102, 0.104, 0.013, 0.206, -0.008, 0.209, 0.004, 0.001]}}, "in_r²SCAN+rVV10": {"clean_wall_energy_mJ_per_m2": 215, "single_domain": {"lattice_Å": {"a": 5.271, "b": 5.06, "c": 5.083}, "change_of_polarisation_as_the_wall_passes_by_Berry_phases_µC_per_cm2": 107.4}, "deep_in_A": {"N in place of O": {"distances_to_the_nearest_counter_ions_Å": [2.01, 2.07, 2.09, 3.24], "Bader_charge": -1.65}, "furthest_move_of_a_host_atom": "Zr, by 0.08 Å"}, "deep_in_B": {"N in place of O": {"distances_to_the_nearest_counter_ions_Å": [2.01, 2.07, 2.09, 3.24], "Bader_charge": -1.65}, "furthest_move_of_a_host_atom": "Zr, by 0.07 Å"}, "at_the_lowest_of_the_wall's_places": {"N in place of O": {"distances_to_the_nearest_counter_ions_Å": [2.04, 2.07, 2.2, 2.53], "Bader_charge": -1.68}, "furthest_move_of_a_host_atom": "Zr, by 0.18 Å"}}, "from_the_last_filled_level_to_the_first_empty_one_on_the_k-mesh_deep_in_A_deep_in_B_and_at_the_lowest_place_eV": {"about": "The charged sheet bends the bands across this cell, which can narrow these by 1 eV or more, and in a squat cell its images can widen them. So they're neither the crystal's gap nor a lone defect's level.", "r²SCAN+rVV10": [2.87, 2.87, 3.16], "HSE06": [3.74, 3.74, 4.08], "with_the_walls_and_no_defect": {"r²SCAN+rVV10": 4.37, "HSE06": 5.52}}, "structure_in_r²SCAN+rVV10": {"about": "The atoms within 3.9 Å of the defect at the lowest of the wall's places, in Å from it.", "atoms": ["N 0.000 0.000 0.000", "Zr -1.040 1.378 1.080", "Zr 1.448 -1.250 0.786", "Zr 1.190 1.140 -1.454", "Zr -1.204 -1.443 -1.701", "O 0.396 -0.430 -2.549", "O 0.075 -2.578 -0.476", "O 0.089 2.611 -0.459", "O 2.609 -0.219 -0.796", "O -2.610 -0.290 -0.836", "O -0.216 0.313 2.874", "O 2.365 0.290 1.805", "O 0.224 -2.340 2.163", "O -2.705 0.296 1.793", "O -2.456 2.338 -0.218", "O 0.236 2.724 2.176", "O 2.643 2.348 -0.151", "O -2.440 -2.713 -0.151", "O -0.042 2.175 -3.084", "O 2.626 -2.722 -0.218", "Zr -3.572 -1.292 0.847"]}, "notes_on_the_results": {"doubts": ["The clean barrier in this cell is 16% below that of the same wall in its narrowest cell, for equal areas."]}, "run_times": ["r²SCAN+rVV10 relaxation of the unit cell in our DFT code, with starts or steps proposed by the learned potential PET-MAD, and its Berry phases (12 atoms): 42 s on 8 vCPUs (AMD EPYC).", "r²SCAN+rVV10 relaxations and elastic bands of a clean wall in our DFT code, with starts or steps proposed by the learned potential PET-MAD and a rough term for long-range fields (96 atoms): 1,447 s on 16 vCPUs (Intel Xeon).", "r²SCAN+rVV10 single points in our DFT code, with a search for lower electronic states, 3 runs (96 to 192 atoms): 951 to 2,839 s each on 16 vCPUs (Intel Xeon).", "r²SCAN+rVV10 relaxations and elastic bands of the clean wall in the defect's cell, in our DFT code, with starts or steps proposed by the learned potential PET-MAD (192 atoms): 2,774 s on 32 vCPUs (Intel Xeon).", "r²SCAN+rVV10 relaxations of the defect with the wall at one place, in our DFT code, with starts or steps proposed by the learned potential PET-MAD, 8 runs (192 atoms): 223 to 448 s each on 16 vCPUs (AMD EPYC, Intel Xeon).", "r²SCAN+rVV10 relaxations in our DFT code, where the defect's forms at the wall's places differed, from each other's: 8 s on 16 vCPUs (AMD EPYC).", "a search by the learned potential PET-MAD for forms of the defect with one anion moved far, and r²SCAN+rVV10 relaxations in our DFT code of any low ones, 8 runs: 117 to 189 s each on 16 vCPUs (AMD EPYC, Intel Xeon).", "r²SCAN+rVV10 elastic bands of one step of the wall, in our DFT code, with starts or steps proposed by the learned potential PET-MAD, 5 runs (192 atoms): 1,195 to 2,396 s each on 16 vCPUs (AMD EPYC, Intel Xeon).", "r²SCAN relaxation of the unit cell in our DFT code, with starts or steps proposed by the learned potential PET-MAD, and its Berry phases (12 atoms): 49 s on 8 vCPUs (AMD EPYC).", "r²SCAN single points in our DFT code, with a search for lower electronic states, 2 runs (192 atoms): 1,492 to 2,194 s each on 16 vCPUs (Intel Xeon).", "PBEsol relaxation of the unit cell in our DFT code, with starts or steps proposed by the learned potential PET-MAD, and its Berry phases (12 atoms): 51 s on 8 vCPUs (AMD EPYC).", "PBEsol single points in our DFT code, with a search for lower electronic states, 2 runs (192 atoms): 254 to 536 s each on 16 vCPUs (AMD EPYC, Intel Xeon).", "LDA relaxation of the unit cell in our DFT code, with starts or steps proposed by the learned potential PET-MAD, and its Berry phases (12 atoms): 42 s on 8 vCPUs (AMD EPYC).", "LDA single points in our DFT code, with a search for lower electronic states, 2 runs (192 atoms): 551 to 853 s each on 16 vCPUs (Intel Xeon).", "HSE06 relaxation of the unit cell in our DFT code, with starts or steps proposed by the learned potential PET-MAD (12 atoms): 51 s on 8 vCPUs (AMD EPYC).", "HSE06 single points in our DFT code, with a search for lower electronic states, 2 runs (192 atoms): 2,935 to 5,830 s each on 32 vCPUs (AMD EPYC)."]}